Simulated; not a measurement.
{"formula": "HfHSBr", "space_group": "R3m", "property": "refractive index and optical absorption", "method": {"name": "r²SCAN+rVV10 by independent particles, moved to HSE06's gap, without excitons, local fields, phonons or spin–orbit coupling", "program": "dft", "known_error": "In our tests on 54 crystals with direct gaps over 1.2 eV, it missed the refractive index measured below the gap by 3% on average, while Abbe numbers were about a quarter too high, and absorption near the edge was often only half the measured."}, "notes": ["Local fields would lower the index and the absorption most for light polarised perpendicular to its layers. In our tests on four layered semiconductors, that index less the one within the layers was 0.2 to 0.6 too high, so a large birefringence may be half the real one, and a small one many times too small or of the wrong sign.", "The onsets share the error of HSE06's gap. In our tests on 150 semiconductors to which it gave 1 to 4 eV, HSE06 missed the measured gap by 0.3 eV on average, and was up to about 1 eV too narrow in ionic ones.", "Coordinates of k are in the reciprocal axes of the conventional cell.", "The remaining notes are on the crystal's structure and ground state.", "The gap in r²SCAN+rVV10 is typically 20 to 30% too narrow, by our tests.", "With spin–orbit coupling a gap in r²SCAN+rVV10 is usually too narrow, so it needn't be nearer the real one than the gap without."], "caution": "Some of these results are doubtful; see the notes after them.", "structure": {"cell": {"a": 3.514, "c": 19.834}, "sites": [["Hf", "3a", 0, 0, 0], ["H", "3a", 0, 0, 0.3407], ["S", "3a", 0, 0, 0.5887], ["Br", "3a", 0, 0, 0.7649]], "relaxed_in": "r²SCAN+rVV10", "starting_structure": "a calculated one from the Alexandria database"}, "values": {"refractive_index_at_long_wavelengths": 2.55, "electronic_permittivity": 6.52, "refractive_index_at_589_nm": 2.7, "refractive_index_at_589_nm_by_polarisation": {"across c": 2.79, "along c": 2.53}, "birefringence_at_long_wavelengths": 0.196, "birefringence_at_589_nm": 0.257, "abbe_number": 13, "onset_of_direct_absorption_at_1_per_μm_eV": 3.32, "onset_above_band_gap_eV": 0.24, "onset_of_direct_absorption_at_10_per_μm_eV": 3.37, "direct_absorption_at_589_nm_per_μm": 0, "efficiency_of_an_ideal_solar_cell_0.5_μm_thick_by_direct_absorption_percent": 2.0}, "ground_state": {"method": "r²SCAN+rVV10", "program": "dft", "energy_above_hull_meV_per_atom": 0, "magnetic_order": "none"}, "notes_on_the_results": {"notes": ["Every transition is moved up by 0.58 eV, which makes the least direct gap 3.32 eV, as in HSE06. The band gap in HSE06 is 3.08 eV, and without phonons nothing is absorbed between the two.", "The transition across r²SCAN+rVV10's least direct gap, at a point near k = (0.14, 0, 0.35), is allowed: its Kane energy 2|p|²/m is 1.60 eV, as a mean over polarisations (1.7 across c and 1.3 along c).", "Up to 10 eV, the mean ε₂, smoothed by 0.1 eV, has peaks of 4.9 at 3.5 eV, 12 at 5.5 eV, 11 at 7.3 eV and 5.1 at 9.5 eV.", "Sunlight (AM1.5G) offers 1.5 mA/cm² above the band gap of 3.08 eV, of which a film 500 nm thick on a mirror, with no reflection at its front, absorbs 0.8 by direct transitions. With only the radiative loss of a perfect absorber with that gap, a film's efficiency would be 2.0%.", "Spin–orbit coupling, which is left out, narrows the least direct gap by 0.11 eV, and may move the onsets by as much."]}, "run_times": {"this_property": ["HSE06 single point with band energies (4 atoms, 196 k-points, bands at 3 k-points): 15 s on 16 vCPUs (AMD EPYC).", "r²SCAN+rVV10 single point with independent-particle optics (4 atoms, 256 k-points, 40 bands, k·p interpolation between the k-points): 17 s on 4 vCPUs (AMD EPYC).", "r²SCAN+rVV10 single point with independent-particle optics (4 atoms, 256 k-points, 1 k-point for the optics, 13 empty bands): 11 s on 4 vCPUs (AMD EPYC).", "Together these used 5.9 vCPU-minutes."]}}